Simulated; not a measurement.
{"material": "amorphous Zr₀.₈Al₀.₂O₁.₉ on Ge", "family": "amorphous insulators on silicon, germanium and other cubic channels", "design": {"channel": "Ge", "host": "Zr", "guest": "Al", "share": 0.2, "nitrogen": 0}, "what": "one periodic stack of amorphous Zr₀.₈Al₀.₂O₁.₉ and Ge(001), with two interfaces", "formula": "Al8Zr32Ge88O92", "method": "A stack is periodic, with two abrupt interfaces on Ge(001), and has no native oxide, interlayer, hydrogen or fixed charge. The insulator has just enough extra anions to take the electrons of the faces' cut bonds. The insulator was melted and quenched between the faces by the learned potential PET-MAD, with every mass set to 25 u, under restraints that keep the channel whole, its back bonds free of anions, the anions apart and the film unpolarised. Then r²SCAN relaxed it for up to about eight steps at one k-point, with the channel's inner planes held, and lined up the two sides by the potentials at their atoms. The insulator's edges are medians over 6 cells of the glass alone, which PET-MAD quenched and r²SCAN relaxed. They are from PBE0 with 1/ε∞ of exact exchange, in one snapshot of PET-MAD's zero-point and 300 K vibrations. The channel's edges are HSE06's at r²SCAN's lattice, with the valence edge raised as spin–orbit coupling raises r²SCAN's. The code is our DFT code, but for the channel's lattice and spin–orbit shift and the glass's ε∞, which are VASP's.", "check_against_measurements": {"summary": "This method failed its check, against internal photoemission from one group on 12 channels and photoemission from seven groups on silicon. Between channels, a change in the insulator's conduction edge over the channel's valence edge was 0.68 eV off (root mean square), where 0.5 was allowed and predicting no change gives 0.70. A change of insulator was 0.69 eV off for electrons, against 0.64, and 0.87 for holes, against 0.92. Without silica, both were about twice as far off as predicting no change. Against internal photoemission, the conduction edges of insulators other than silica lay 0.5 eV too low on silicon, on average, and 0.5 eV too high on germanium. Barriers for holes were 0.7 eV too high on average, and Al₂O₃'s and HfO₂'s on silicon 0.9 to 2.3 eV too high. Nine of the alloy channels weren't compared, SiGe among them. The channel's gap, which the barrier for electrons subtracts, is unchecked, as are the density, the permittivity and the bonds.", "properties": {}}, "caveats": ["The potential feels no long-range field, and it sets where the ions near the interface end up, and so the interface's dipole. Melting eight pairs again in r²SCAN moved their mean barriers by up to 0.7 eV, and the standard errors leave that out.", "A stack has a gap if r²SCAN gives it over 0.3 eV at its one k-point. The others are averaged in, and the mean is unsound if they are the majority.", "By our own rule, a cell is partly crystallised if its cations' strongest Bragg peak is over half a perfect crystal's. Glassy ones have 0.15 to 0.4 of it, and some lie between.", "The hybrid's gaps of these glasses can miss those of real films by about 2 eV either way. Silica's is 9.9 eV against a measured 8.9 (Afanas'ev and Stesmans, 2000)."], "this_stack": {"electron_barrier_ev": 1.791, "hole_barrier_ev": 3.388, "r2scan_gap_at_one_k_point_ev": 0.892}, "mean_of_all_stacks": {"electron_barrier_ev": 2.214, "hole_barrier_ev": 2.964, "percent_with_a_gap": 90.0}, "partly_crystallised": false, "strongest_bragg_peak_of_the_cations": 0.307, "mean_atom_of_the_channel_faces": {"bonds_to_insulator_anions": 2.062, "bonds_to_insulator_cations": 0.0, "bonds_along_the_face": 0.0, "share_with_under_four_bonds": 0.0}, "largest_force_left_ev_angstrom": 0.141, "quench_ps": 13.8, "structure_from_learned_potential": {"lattice_angstrom": [[11.361, 0.0, 0.0], [0.0, 11.361, 0.0], [0.0, 0.0, 29.828]], "sites_fractional": [["Ge", 0.0143, 0.0248, 0.477], ["Ge", 0.2288, 0.2252, 0.4737], ["Ge", 0.0233, 0.508, 0.4671], ["Ge", 0.2258, 0.7162, 0.4822], ["Ge", 0.5171, 0.0095, 0.4815], ["Ge", 0.7273, 0.2244, 0.4869], ["Ge", 0.5301, 0.5262, 0.4766], ["Ge", 0.7399, 0.7388, 0.4746], ["Ge", 0.1354, 0.3704, 0.4237], ["Ge", 0.3775, 0.1161, 0.4315], ["Ge", 0.1254, 0.8708, 0.4342], ["Ge", 0.3776, 0.6287, 0.4311], ["Ge", 0.63, 0.3708, 0.4336], ["Ge", 0.871, 0.1315, 0.4314], ["Ge", 0.6237, 0.8776, 0.4296], ["Ge", 0.8795, 0.6275, 0.4272], ["Ge", 0.9972, 0.2507, 0.381], ["Ge", 0.2501, 0.9947, 0.3836], ["Ge", 0.0023, 0.755, 0.3819], ["Ge", 0.2586, 0.5024, 0.3807], ["Ge", 0.4995, 0.2495, 0.3842], ["Ge", 0.7514, 0.0014, 0.3827], ["Ge", 0.4991, 0.7527, 0.3819], ["Ge", 0.7511, 0.4974, 0.3828], ["Ge", 0.125, 0.125, 0.3333], ["Ge", 0.375, 0.375, 0.3333], ["Ge", 0.125, 0.625, 0.3333], ["Ge", 0.375, 0.875, 0.3333], ["Ge", 0.625, 0.125, 0.3333], ["Ge", 0.875, 0.375, 0.3333], ["Ge", 0.625, 0.625, 0.3333], ["Ge", 0.875, 0.875, 0.3333], ["Ge", 0.0, 0.0, 0.2857], ["Ge", 0.25, 0.25, 0.2857], ["Ge", 0.0, 0.5, 0.2857], ["Ge", 0.25, 0.75, 0.2857], ["Ge", 0.5, 0.0, 0.2857], ["Ge", 0.75, 0.25, 0.2857], ["Ge", 0.5, 0.5, 0.2857], ["Ge", 0.75, 0.75, 0.2857], ["Ge", 0.125, 0.375, 0.2381], ["Ge", 0.375, 0.125, 0.2381], ["Ge", 0.125, 0.875, 0.2381], ["Ge", 0.375, 0.625, 0.2381], ["Ge", 0.625, 0.375, 0.2381], ["Ge", 0.875, 0.125, 0.2381], ["Ge", 0.625, 0.875, 0.2381], ["Ge", 0.875, 0.625, 0.2381], ["Ge", 0.0, 0.25, 0.1904], ["Ge", 0.25, 0.0, 0.1904], ["Ge", 0.0, 0.75, 0.1904], ["Ge", 0.25, 0.5, 0.1904], ["Ge", 0.5, 0.25, 0.1904], ["Ge", 0.75, 0.0, 0.1904], ["Ge", 0.5, 0.75, 0.1904], ["Ge", 0.75, 0.5, 0.1904], ["Ge", 0.125, 0.125, 0.1428], ["Ge", 0.375, 0.375, 0.1428], ["Ge", 0.125, 0.625, 0.1428], ["Ge", 0.375, 0.875, 0.1428], ["Ge", 0.625, 0.125, 0.1428], ["Ge", 0.875, 0.375, 0.1428], ["Ge", 0.625, 0.625, 0.1428], ["Ge", 0.875, 0.875, 0.1428], ["Ge", 0.9986, 0.0024, 0.095], ["Ge", 0.2477, 0.2536, 0.0937], ["Ge", 0.9992, 0.5039, 0.0938], ["Ge", 0.256, 0.7403, 0.0964], ["Ge", 0.5023, 0.0033, 0.0972], ["Ge", 0.7523, 0.2474, 0.0917], ["Ge", 0.5018, 0.4991, 0.0919], ["Ge", 0.7512, 0.752, 0.0922], ["Ge", 0.1192, 0.3766, 0.0451], ["Ge", 0.3888, 0.1363, 0.0504], ["Ge", 0.1334, 0.8736, 0.0549], ["Ge", 0.3647, 0.6137, 0.0432], ["Ge", 0.6327, 0.3802, 0.0427], ["Ge", 0.8759, 0.1172, 0.0428], ["Ge", 0.6224, 0.8839, 0.0479], ["Ge", 0.8903, 0.639, 0.0428], ["Ge", 0.9821, 0.2674, 0.9939], ["Ge", 0.2778, 0.9845, 0.0138], ["Ge", 0.0408, 0.7593, 0.9948], ["Ge", 0.2144, 0.5083, 0.9889], ["Ge", 0.4847, 0.2723, 0.9959], ["Ge", 0.7451, 0.9944, 0.9887], ["Ge", 0.4685, 0.7757, 0.0049], ["Ge", 0.7843, 0.493, 0.9976], ["O", 0.9266, 0.7138, 0.6968], ["O", 0.4296, 0.0483, 0.8825], ["O", 0.0314, 0.4109, 0.6811], ["Zr", 0.3286, 0.58, 0.6632], ["O", 0.8243, 0.5026, 0.706], ["Zr", 0.0279, 0.542, 0.8333], ["O", 0.4928, 0.4997, 0.6645], ["O", 0.2538, 0.2499, 0.7917], ["O", 0.85, 0.2893, 0.6254], ["O", 0.8006, 0.8602, 0.964], ["Zr", 0.6889, 0.2215, 0.6126], ["O", 0.3343, 0.7328, 0.6321], ["O", 0.7599, 0.334, 0.8852], ["O", 0.9344, 0.9879, 0.5252], ["O", 0.3815, 0.3821, 0.9774], ["O", 0.2884, 0.7576, 0.5327], ["O", 0.3601, 0.8759, 0.9822], ["Zr", 0.2396, 0.6411, 0.7731], ["O", 0.6075, 0.971, 0.9483], ["Zr", 0.166, 0.3256, 0.6432], ["Zr", 0.8513, 0.1002, 0.763], ["O", 0.9618, 0.9729, 0.7265], ["Zr", 0.0749, 0.2859, 0.791], ["Zr", 0.4599, 0.3164, 0.6643], ["O", 0.1927, 0.9191, 0.7247], ["O", 0.7381, 0.3344, 0.7557], ["O", 0.4727, 0.9553, 0.7142], ["O", 0.4966, 0.2944, 0.7316], ["Al", 0.643, 0.2289, 0.7223], ["Zr", 0.9703, 0.8434, 0.8791], ["O", 0.6981, 0.6286, 0.647], ["O", 0.3284, 0.2581, 0.6232], ["O", 0.6183, 0.572, 0.7371], ["O", 0.7236, 0.8603, 0.6925], ["O", 0.6606, 0.1334, 0.7715], ["Zr", 0.4171, 0.887, 0.8377], ["O", 0.172, 0.8921, 0.879], ["O", 0.7905, 0.6975, 0.7787], ["O", 0.1797, 0.1649, 0.8794], ["O", 0.8017, 0.8085, 0.8719], ["O", 0.7494, 0.5669, 0.9472], ["Zr", 0.3474, 0.1811, 0.8488], ["O", 0.6474, 0.4464, 0.8214], ["O", 0.5201, 0.2107, 0.944], ["O", 0.1213, 0.1279, 0.4964], ["O", 0.0446, 0.8522, 0.946], ["O", 0.7808, 0.1577, 0.7008], ["Zr", 0.3796, 0.3721, 0.567], ["Zr", 0.6894, 0.8105, 0.8168], ["O", 0.7926, 0.9296, 0.7858], ["O", 0.3059, 0.3873, 0.6979], ["Zr", 0.8645, 0.3259, 0.6939], ["O", 0.1203, 0.605, 0.4972], ["O", 0.5892, 0.899, 0.8628], ["Zr", 0.6622, 0.2601, 0.8218], ["O", 0.9497, 0.4566, 0.7757], ["O", 0.2342, 0.9535, 0.6416], ["O", 0.6674, 0.1316, 0.8727], ["Zr", 0.3442, 0.8706, 0.6825], ["O", 0.9696, 0.9719, 0.6235], ["O", 0.6193, 0.117, 0.5022], ["Zr", 0.0112, 0.5565, 0.7187], ["Al", 0.3871, 0.4288, 0.9208], ["O", 0.0711, 0.3537, 0.5895], ["Zr", 0.6701, 0.8155, 0.9209], ["O", 0.9644, 0.2392, 0.7404], ["O", 0.8785, 0.378, 0.9775], ["O", 0.1967, 0.067, 0.9746], ["O", 0.3854, 0.7021, 0.7189], ["O", 0.7137, 0.0437, 0.6064], ["O", 0.9539, 0.0238, 0.8907], ["Zr", 0.7067, 0.5021, 0.8859], ["O", 0.783, 0.1165, 0.9527], ["O", 0.4763, 0.2749, 0.8196], ["O", 0.2795, 0.8011, 0.7987], ["Zr", 0.6017, 0.9752, 0.6708], ["Zr", 0.8408, 0.1763, 0.8951], ["Al", 0.5608, 0.0866, 0.9127], ["Zr", 0.713, 0.6597, 0.5753], ["O", 0.149, 0.6561, 0.9697], ["O", 0.0715, 0.1059, 0.7953], ["O", 0.1726, 0.4557, 0.7739], ["O", 0.5248, 0.4858, 0.9039], ["O", 0.8474, 0.5477, 0.8442], ["O", 0.5381, 0.311, 0.5961], ["O", 0.307, 0.335, 0.8862], ["Zr", 0.1193, 0.0364, 0.9176], ["O", 0.6518, 0.6168, 0.4974], ["O", 0.4695, 0.936, 0.5292], ["O", 0.0481, 0.6647, 0.7751], ["O", 0.5717, 0.1588, 0.6677], ["O", 0.205, 0.6031, 0.8429], ["O", 0.3988, 0.5454, 0.7807], ["Zr", 0.8483, 0.9414, 0.5803], ["O", 0.9492, 0.4073, 0.5015], ["O", 0.467, 0.4781, 0.5266], ["O", 0.5364, 0.7215, 0.9538], ["O", 0.3359, 0.5804, 0.9248], ["Al", 0.7929, 0.7422, 0.6662], ["O", 0.4838, 0.9053, 0.6304], ["Zr", 0.9172, 0.8169, 0.7559], ["O", 0.6671, 0.3538, 0.6724], ["Al", 0.4972, 0.6526, 0.7562], ["O", 0.0226, 0.2259, 0.9356], ["O", 0.6193, 0.6742, 0.8748], ["O", 0.0143, 0.8639, 0.8121], ["Al", 0.1472, 0.3157, 0.9026], ["O", 0.816, 0.5187, 0.5737], ["O", 0.5425, 0.6994, 0.573], ["Zr", 0.3609, 0.3721, 0.766], ["Zr", 0.4176, 0.8124, 0.5743], ["O", 0.3194, 0.0245, 0.8104], ["O", 0.1565, 0.434, 0.9413], ["O", 0.0303, 0.6756, 0.8831], ["Zr", 0.7672, 0.5084, 0.7781], ["O", 0.284, 0.4783, 0.6098], ["O", 0.1809, 0.6107, 0.7034], ["O", 0.8509, 0.1906, 0.8229], ["O", 0.2947, 0.2863, 0.5214], ["Al", 0.4792, 0.6411, 0.9052], ["Zr", 0.0878, 0.0062, 0.6711], ["Zr", 0.2109, 0.7015, 0.8993], ["O", 0.7704, 0.2577, 0.5442], ["O", 0.1098, 0.1753, 0.6675], ["Al", 0.6498, 0.5141, 0.6822], ["O", 0.5257, 0.776, 0.7915], ["Zr", 0.9101, 0.3761, 0.5652], ["Zr", 0.1635, 0.9565, 0.79], ["O", 0.3842, 0.7593, 0.8818], ["O", 0.7745, 0.7911, 0.5294], ["O", 0.8169, 0.7829, 0.6098], ["O", 0.0604, 0.3687, 0.8544]]}, "structure_after_r2scan": {"lattice_angstrom": [[11.361, 0.0, 0.0], [0.0, 11.361, 0.0], [0.0, 0.0, 29.828]], "sites_fractional": [["Ge", 0.0139, 0.0234, 0.4763], ["Ge", 0.2262, 0.2246, 0.4724], ["Ge", 0.0224, 0.51, 0.4664], ["Ge", 0.225, 0.7163, 0.4808], ["Ge", 0.5151, 0.0091, 0.4797], ["Ge", 0.7254, 0.2219, 0.4843], ["Ge", 0.5284, 0.5257, 0.4766], ["Ge", 0.7389, 0.7374, 0.4735], ["Ge", 0.1332, 0.3714, 0.4236], ["Ge", 0.3754, 0.1167, 0.4307], ["Ge", 0.1244, 0.8703, 0.4342], ["Ge", 0.3775, 0.6284, 0.4312], ["Ge", 0.6277, 0.3713, 0.4337], ["Ge", 0.8719, 0.1292, 0.431], ["Ge", 0.6234, 0.8769, 0.4292], ["Ge", 0.8785, 0.6277, 0.4268], ["Ge", 0.9967, 0.2504, 0.3804], ["Ge", 0.2488, 0.994, 0.3827], ["Ge", 0.0021, 0.7548, 0.381], ["Ge", 0.2584, 0.5018, 0.3802], ["Ge", 0.499, 0.2492, 0.3833], ["Ge", 0.7514, 0.0009, 0.3817], ["Ge", 0.4986, 0.752, 0.3812], ["Ge", 0.7498, 0.4968, 0.3823], ["Ge", 0.125, 0.125, 0.3333], ["Ge", 0.375, 0.375, 0.3333], ["Ge", 0.125, 0.625, 0.3333], ["Ge", 0.375, 0.875, 0.3333], ["Ge", 0.625, 0.125, 0.3333], ["Ge", 0.875, 0.375, 0.3333], ["Ge", 0.625, 0.625, 0.3333], ["Ge", 0.875, 0.875, 0.3333], ["Ge", 0.0, 0.0, 0.2857], ["Ge", 0.25, 0.25, 0.2857], ["Ge", 0.0, 0.5, 0.2857], ["Ge", 0.25, 0.75, 0.2857], ["Ge", 0.5, 0.0, 0.2857], ["Ge", 0.75, 0.25, 0.2857], ["Ge", 0.5, 0.5, 0.2857], ["Ge", 0.75, 0.75, 0.2857], ["Ge", 0.125, 0.375, 0.2381], ["Ge", 0.375, 0.125, 0.2381], ["Ge", 0.125, 0.875, 0.2381], ["Ge", 0.375, 0.625, 0.2381], ["Ge", 0.625, 0.375, 0.2381], ["Ge", 0.875, 0.125, 0.2381], ["Ge", 0.625, 0.875, 0.2381], ["Ge", 0.875, 0.625, 0.2381], ["Ge", 0.0, 0.25, 0.1904], ["Ge", 0.25, 0.0, 0.1904], ["Ge", 0.0, 0.75, 0.1904], ["Ge", 0.25, 0.5, 0.1904], ["Ge", 0.5, 0.25, 0.1904], ["Ge", 0.75, 0.0, 0.1904], ["Ge", 0.5, 0.75, 0.1904], ["Ge", 0.75, 0.5, 0.1904], ["Ge", 0.125, 0.125, 0.1428], ["Ge", 0.375, 0.375, 0.1428], ["Ge", 0.125, 0.625, 0.1428], ["Ge", 0.375, 0.875, 0.1428], ["Ge", 0.625, 0.125, 0.1428], ["Ge", 0.875, 0.375, 0.1428], ["Ge", 0.625, 0.625, 0.1428], ["Ge", 0.875, 0.875, 0.1428], ["Ge", 0.9958, 0.0037, 0.0953], ["Ge", 0.246, 0.2544, 0.0943], ["Ge", 0.9976, 0.504, 0.0938], ["Ge", 0.2542, 0.7405, 0.0966], ["Ge", 0.5009, 0.004, 0.0968], ["Ge", 0.7505, 0.2467, 0.0915], ["Ge", 0.4986, 0.4995, 0.0921], ["Ge", 0.7493, 0.7534, 0.0924], ["Ge", 0.1154, 0.3743, 0.0449], ["Ge", 0.3829, 0.135, 0.05], ["Ge", 0.1283, 0.8726, 0.0555], ["Ge", 0.3601, 0.6123, 0.0426], ["Ge", 0.6264, 0.3772, 0.0425], ["Ge", 0.8708, 0.1136, 0.0413], ["Ge", 0.6175, 0.8816, 0.0468], ["Ge", 0.8845, 0.6373, 0.0425], ["Ge", 0.9748, 0.2667, 0.9949], ["Ge", 0.2704, 0.9836, 0.0143], ["Ge", 0.0354, 0.757, 0.9965], ["Ge", 0.2088, 0.5058, 0.9889], ["Ge", 0.4762, 0.2718, 0.9956], ["Ge", 0.7344, 0.991, 0.9887], ["Ge", 0.4611, 0.775, 0.0053], ["Ge", 0.7767, 0.4903, 0.9989], ["O", 0.9193, 0.7083, 0.6969], ["O", 0.417, 0.0473, 0.8812], ["O", 0.0219, 0.4047, 0.6807], ["Zr", 0.3203, 0.5781, 0.6619], ["O", 0.8151, 0.4979, 0.7058], ["Zr", 0.0158, 0.5407, 0.8333], ["O", 0.4857, 0.4968, 0.6635], ["O", 0.2404, 0.2476, 0.7905], ["O", 0.8409, 0.2839, 0.6246], ["O", 0.7882, 0.8586, 0.9615], ["Zr", 0.682, 0.2172, 0.61], ["O", 0.3325, 0.7308, 0.6316], ["O", 0.7507, 0.3319, 0.8862], ["O", 0.9335, 0.9897, 0.5252], ["O", 0.3728, 0.382, 0.9777], ["O", 0.2857, 0.7584, 0.5318], ["O", 0.3525, 0.875, 0.9832], ["Zr", 0.2285, 0.638, 0.7721], ["O", 0.5945, 0.9711, 0.9479], ["Zr", 0.1592, 0.3207, 0.6429], ["Zr", 0.8452, 0.0961, 0.7637], ["O", 0.9682, 0.9658, 0.73], ["Zr", 0.0616, 0.285, 0.7907], ["Zr", 0.4542, 0.3141, 0.6628], ["O", 0.1958, 0.9206, 0.7227], ["O", 0.7275, 0.3299, 0.755], ["O", 0.4755, 0.9502, 0.7137], ["O", 0.4869, 0.2885, 0.73], ["Al", 0.6337, 0.2233, 0.7218], ["Zr", 0.9553, 0.8392, 0.8812], ["O", 0.6911, 0.6268, 0.6463], ["O", 0.3222, 0.2571, 0.6219], ["O", 0.6086, 0.5675, 0.7364], ["O", 0.7251, 0.8576, 0.6919], ["O", 0.6498, 0.1298, 0.7713], ["Zr", 0.3998, 0.8833, 0.8366], ["O", 0.1606, 0.8834, 0.8826], ["O", 0.7771, 0.6938, 0.7787], ["O", 0.1679, 0.1624, 0.8804], ["O", 0.7874, 0.8089, 0.8704], ["O", 0.7377, 0.5581, 0.9477], ["Zr", 0.3321, 0.1782, 0.8478], ["O", 0.6372, 0.4408, 0.821], ["O", 0.5071, 0.2103, 0.9432], ["O", 0.119, 0.1285, 0.4957], ["O", 0.026, 0.8508, 0.9484], ["O", 0.7719, 0.1506, 0.7012], ["Zr", 0.3743, 0.3722, 0.5658], ["Zr", 0.675, 0.8097, 0.8155], ["O", 0.7822, 0.9263, 0.7839], ["O", 0.2981, 0.3846, 0.6967], ["Zr", 0.854, 0.3208, 0.6929], ["O", 0.1191, 0.6065, 0.4966], ["O", 0.5734, 0.8968, 0.8611], ["Zr", 0.6507, 0.255, 0.821], ["O", 0.939, 0.452, 0.776], ["O", 0.234, 0.9511, 0.6395], ["O", 0.6556, 0.1298, 0.873], ["Zr", 0.345, 0.8688, 0.6812], ["O", 0.9655, 0.9626, 0.6236], ["O", 0.617, 0.1167, 0.5006], ["Zr", 0.0033, 0.5498, 0.7184], ["Al", 0.3768, 0.4251, 0.9205], ["O", 0.0638, 0.3466, 0.5896], ["Zr", 0.6551, 0.817, 0.9197], ["O", 0.9535, 0.2358, 0.7398], ["O", 0.8703, 0.3754, 0.979], ["O", 0.1862, 0.0627, 0.9748], ["O", 0.376, 0.6991, 0.7183], ["O", 0.713, 0.0396, 0.6059], ["O", 0.943, 0.0209, 0.8913], ["Zr", 0.6955, 0.4995, 0.8859], ["O", 0.7712, 0.1157, 0.9535], ["O", 0.4627, 0.2706, 0.8183], ["O", 0.2609, 0.7992, 0.7981], ["Zr", 0.6029, 0.9732, 0.6699], ["Zr", 0.829, 0.174, 0.8958], ["Al", 0.5469, 0.0853, 0.9122], ["Zr", 0.7088, 0.6572, 0.5736], ["O", 0.1421, 0.6556, 0.9705], ["O", 0.0542, 0.1057, 0.7964], ["O", 0.1595, 0.4537, 0.7723], ["O", 0.5134, 0.4832, 0.9032], ["O", 0.8354, 0.546, 0.8438], ["O", 0.5322, 0.3089, 0.595], ["O", 0.2951, 0.3328, 0.8858], ["Zr", 0.1088, 0.0317, 0.918], ["O", 0.6519, 0.6155, 0.4973], ["O", 0.4676, 0.9386, 0.5284], ["O", 0.0363, 0.661, 0.7747], ["O", 0.5659, 0.1558, 0.6659], ["O", 0.1928, 0.5999, 0.8421], ["O", 0.3867, 0.5403, 0.7792], ["Zr", 0.8463, 0.9364, 0.5786], ["O", 0.9478, 0.4131, 0.5024], ["O", 0.4659, 0.4787, 0.5271], ["O", 0.524, 0.7212, 0.9529], ["O", 0.3257, 0.5771, 0.9254], ["Al", 0.7892, 0.7381, 0.6647], ["O", 0.4833, 0.9043, 0.63], ["Zr", 0.9056, 0.8101, 0.7559], ["O", 0.6596, 0.3508, 0.6719], ["Al", 0.4866, 0.647, 0.7554], ["O", 0.0122, 0.2256, 0.9365], ["O", 0.6082, 0.6719, 0.8744], ["O", 0.0015, 0.8597, 0.8134], ["Al", 0.1353, 0.3139, 0.9028], ["O", 0.8089, 0.5138, 0.5745], ["O", 0.5398, 0.703, 0.5719], ["Zr", 0.3506, 0.3666, 0.7646], ["Zr", 0.4139, 0.8152, 0.5729], ["O", 0.2971, 0.0205, 0.8112], ["O", 0.1471, 0.4317, 0.9418], ["O", 0.0181, 0.6717, 0.8841], ["Zr", 0.7564, 0.5044, 0.7778], ["O", 0.2764, 0.4765, 0.6093], ["O", 0.1712, 0.6086, 0.7025], ["O", 0.8374, 0.187, 0.823], ["O", 0.2907, 0.2867, 0.5204], ["Al", 0.4681, 0.6386, 0.9047], ["Zr", 0.0874, 0.9995, 0.6694], ["Zr", 0.1995, 0.6963, 0.8992], ["O", 0.7667, 0.2552, 0.5422], ["O", 0.1072, 0.1691, 0.6676], ["Al", 0.6432, 0.5115, 0.6813], ["O", 0.5114, 0.7691, 0.7913], ["Zr", 0.9039, 0.3727, 0.5641], ["Zr", 0.144, 0.9545, 0.7864], ["O", 0.3718, 0.7539, 0.8804], ["O", 0.7755, 0.7889, 0.5284], ["O", 0.8139, 0.7777, 0.6085], ["O", 0.0503, 0.3681, 0.8544]]}, "definitions": "The barrier for holes is the channel's valence edge less the insulator's, and that for electrons is the insulator's conduction edge less the channel's. By our own rule, the glass's valence edge passes over one filled level for every 20 anions, which in oxides usually puts it 0.2 to 0.7 eV under the highest, and with nitrogen can put it further. Its conduction edge passes over up to as many empty levels that are spread over fewer than ten atoms.", "run_times": ["r²SCAN and HSE06 on the channel's crystal in our DFT code (8 atoms): 44 s on 16 vCPUs (Intel Xeon).", "melt, quench and vibrations of the glass with PET-MAD, 6 runs (116 atoms): 927 to 3,151 s each on 4 vCPUs (AMD EPYC, Intel Xeon).", "r²SCAN relaxation of the glass in our DFT code, 6 runs (116 atoms): 116 to 660 s each on 16 vCPUs (AMD EPYC, Intel Xeon).", "levels of the glass in our DFT code, once with HSE06 and twice with dielectric-dependent PBE0, 6 runs (116 atoms): 345 to 671 s each on 16 vCPUs (AMD EPYC, Intel Xeon).", "melt and quench of the insulator on the channel with PET-MAD, 10 runs (220 atoms): 418 to 1,483 s each on 16 vCPUs (AMD EPYC, Intel Xeon).", "r²SCAN relaxation of the stack in our DFT code, 10 runs (220 atoms): 241 to 523 s each on 16 vCPUs (Intel Xeon)."]}